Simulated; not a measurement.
{"formula": "C12H19CuN5O2S", "space_group": "P-1", "property": "relaxed structure and formation energy", "method": {"name": "r²SCAN+rVV10", "program": "dft", "known_error": "On molecular and organic crystals with hydrogen in our tests, none with a Hubbard U, it put 14 formation energies 0.1 eV per atom below their measured enthalpies, and made volumes 5% too small, on average. Its competing phases and elements may have used any of our builds. Put on one zero, their energies agreed within 0.13 meV per atom in nine of ten, but about one magnetic run in fifty ended in another state."}, "notes": ["The hull is built from a list of measured and predicted phases of these elements, in the same method. Most of those were relaxed by a learned potential and then loosely by DFT, which in a few left the potential's cell as it was.", "In our tests the cohesive energies of 22 transition metals missed by 0.4 eV per atom on average, and a compound carries its elements' errors in proportion.", "The formation energy leaves out zero-point energy, which matters with so much hydrogen.", "The cohesive energy is relative to free atoms, and not to free molecules.", "An organic compound can lie far above the hull and still keep, since its bonds change only over high barriers.", "The groups are judged by their atoms' distances, and leave out bonds to metals.", "A label such as C1 counts that element's sites, in the structure's order.", "The formation energy is relative to fcc Cu, graphite, O₂ molecules, N₂ molecules, H₂ molecules and orthorhombic S₈.", "Our list of phases has no other structure of this formula, so none was compared.", "Without a U, the gap in r²SCAN+rVV10 of a compound with moments on an open d shell can be several times too narrow.", "r²SCAN+rVV10 can choose the wrong magnetic order, or give one to a crystal that really has none."], "caution": "Some of these results are doubtful; see the notes after them.", "values": {"formation_energy_eV_per_atom": -0.1, "energy_above_hull_meV_per_atom": 261, "cohesive_energy_eV_per_atom": 4.44, "band_gap_eV": 1.38, "gap_is_direct": false, "least_direct_gap_eV": 1.41, "density_g_per_cm3": 1.67, "volume_Å3_per_atom": 8.97, "magnetic_order": "antiferromagnetic", "kind_of_order_is_decided_in_this_method": false, "net_moment_μB_per_formula_unit": 0.0, "covalent_groups_of_non_metals_per_formula_unit": {"C11H19N4O2": 1, "CNS": 1}, "dimensions_of_bonding": 0, "is_polar": false, "nearest_neighbours_Å": {"O–H": 1.04, "C–H": 1.09, "C–N": 1.17, "O–N": 1.29, "C–S": 1.64, "Cu–N": 1.96}, "neighbours": {"Cu": "4 N (2 at 1.96, 1 at 1.97 and 1 at 1.98 Å) and 1 S at 2.47 Å [CuN₄S square pyramid]", "C1 and C6": "2 H at 1.09 to 1.10 Å (106 to 107° apart), 1 N at 1.45 Å and 1 C at 1.52 to 1.53 Å (N–C–C 112°)", "C2, C3, C5 and C8": "1 N at 1.29 to 1.31 Å and 2 C at 1.46 to 1.49 Å", "C4": "2 H at 1.09 and 1.10 Å (108° apart) and 2 C at 1.52 and 1.53 Å (C–C–C 115°)", "C7": "1 N at 1.17 Å and 1 S at 1.64 Å (N–C–S 179°)", "C9, C10, C11 and C12": "3 H at 1.09 to 1.10 Å and 1 C at 1.48 to 1.49 Å", "O1": "1 N at 1.29 Å", "O2": "1 H at 1.04 Å and 1 N at 1.35 Å", "N1": "2 C at 1.29 and 1.45 Å (125° apart) and 1 Cu at 1.97 Å", "N2 and N3": "1 C at 1.29 to 1.31 Å, 1 O at 1.29 to 1.35 Å (C–N–O 119 to 122°) and 1 Cu at 1.96 to 1.98 Å", "N4": "1 C at 1.17 Å", "N5": "2 C at 1.30 and 1.45 Å (122° apart) and 1 Cu at 1.96 Å", "H1": "1 O at 1.04 Å, facing 1 O at 1.53 Å (O–H···O 167°)", "H2, H3, H4, H5, H6, H7, H8, H9, H10, H11, H12, H13, H14, H15, H16, H17, H18 and H19": "1 C at 1.09 to 1.10 Å", "S": "1 C at 1.64 Å and 1 Cu at 2.47 Å (C–S–Cu 97°)"}, "shortest_distances_of_other_pairs_Å": {"Cu–C": 2.75}, "lowest_mixture_of_other_formulas": [{"formula": "C", "share_of_atoms": 0.296}, {"formula": "NH3·H2O", "space_group": "Pbca", "share_of_atoms": 0.292, "formation_energy_eV_per_atom": -0.675}, {"formula": "NH3", "space_group": "P2_13", "share_of_atoms": 0.233, "formation_energy_eV_per_atom": -0.365, "structure_is_from": "the Materials Project"}, {"formula": "(NH4)2S", "space_group": "Fm-3m", "share_of_atoms": 0.092, "formation_energy_eV_per_atom": -0.377, "structure_is_from": "OQMD"}, {"formula": "NH4CH2O2N", "space_group": "Ibam", "share_of_atoms": 0.046, "formation_energy_eV_per_atom": -0.731, "structure_is_from": "the Materials Project"}, {"formula": "Cu3S2", "space_group": "P-42_1m", "share_of_atoms": 0.042, "formation_energy_eV_per_atom": -0.267, "structure_is_by_analogy": true}], "energy_above_that_mixture_meV_per_atom": 261}, "structure": {"cell": {"a": 6.876, "b": 7.671, "c": 13.962, "alpha": 88.83, "beta": 97.04, "gamma": 100.88}, "sites": [["Cu", "2i", 0.102, 0.3895, 0.3088], ["C", "2i", 0.0048, 0.6637, 0.1654], ["C", "2i", 0.1586, 0.6447, 0.8598], ["C", "2i", 0.1912, 0.8237, 0.8158], ["C", "2i", 0.2188, 0.7513, 0.2018], ["C", "2i", 0.2302, 0.4456, 0.5044], ["C", "2i", 0.2605, 0.7853, 0.3102], ["C", "2i", 0.2528, 0.2259, 0.1348], ["C", "2i", 0.2684, 0.6188, 0.458], ["C", "2i", 0.2743, 0.4156, 0.6096], ["C", "2i", 0.2717, 0.6208, 0.9556], ["C", "2i", 0.3161, 0.9813, 0.8667], ["C", "2i", 0.3587, 0.7818, 0.5153], ["O", "2i", 0.1049, 0.1533, 0.4709], ["O", "2i", 0.1157, 0.9796, 0.68], ["N", "2i", 0.0358, 0.5232, 0.8093], ["N", "2i", 0.0987, 0.8254, 0.7296], ["N", "2i", 0.1496, 0.3163, 0.4435], ["N", "2i", 0.165, 0.1867, 0.0584], ["N", "2i", 0.224, 0.6218, 0.365], ["H", "2i", 0.0318, 0.9418, 0.6145], ["H", "2i", 0.0253, 0.3156, 0.9122], ["H", "2i", 0.0982, 0.2711, 0.8004], ["H", "2i", 0.1665, 0.8757, 0.3307], ["H", "2i", 0.2043, 0.5003, 0.6514], ["H", "2i", 0.2496, 0.8798, 0.166], ["H", "2i", 0.2636, 0.7297, 1.0032], ["H", "2i", 0.2172, 0.4945, 0.9891], ["H", "2i", 0.2191, 0.2774, 0.6265], ["H", "2i", 0.2758, 0.8881, 0.4953], ["H", "2i", 0.2353, 0.0282, 0.9211], ["H", "2i", 0.3214, 0.6706, 0.1798], ["H", "2i", 0.3619, 0.7591, 0.5926], ["H", "2i", 0.3538, 0.0878, 0.8157], ["H", "2i", 0.4158, 0.8536, 0.3283], ["H", "2i", 0.4296, 0.6286, 0.9477], ["H", "2i", 0.4343, 0.4476, 0.6336], ["H", "2i", 0.4535, 0.9482, 0.9039], ["H", "2i", 0.5126, 0.8284, 0.4999], ["S", "2i", 0.374, 0.282, 0.2418]], "relaxed_in": "r²SCAN+rVV10", "before_relaxation": {"source": "a measured one from the Crystallography Open Database", "space_group": "P-1", "cell": {"a": 7.275, "b": 7.711, "c": 14.293, "alpha": 90.15, "beta": 98.77, "gamma": 100.49}, "sites": [["Cu", "2i", 0.0927, 0.3841, 0.3112], ["C", "2i", 0.0032, 0.653, 0.1684], ["C", "2i", 0.1674, 0.6511, 0.8525], ["C", "2i", 0.1995, 0.8292, 0.8098], ["C", "2i", 0.204, 0.7374, 0.2081], ["C", "2i", 0.2298, 0.4441, 0.5034], ["C", "2i", 0.2464, 0.7787, 0.3131], ["C", "2i", 0.2471, 0.2319, 0.1364], ["C", "2i", 0.2688, 0.618, 0.4581], ["C", "2i", 0.2797, 0.416, 0.6067], ["C", "2i", 0.2872, 0.6274, 0.9452], ["C", "2i", 0.3309, 0.9854, 0.8568], ["C", "2i", 0.3595, 0.7786, 0.517], ["O", "2i", 0.0984, 0.1546, 0.4713], ["O", "2i", 0.1156, 0.98, 0.6772], ["N", "2i", 0.0426, 0.5324, 0.8046], ["N", "2i", 0.1005, 0.8291, 0.727], ["N", "2i", 0.1474, 0.3183, 0.4432], ["N", "2i", 0.1756, 0.1752, 0.0643], ["N", "2i", 0.216, 0.6172, 0.3682], ["H", "2i", 0.024, 0.938, 0.616], ["H", "2i", 0.05, 0.326, 0.897], ["H", "2i", 0.099, 0.291, 0.811], ["H", "2i", 0.15, 0.85, 0.328], ["H", "2i", 0.183, 0.469, 0.643], ["H", "2i", 0.225, 0.866, 0.176], ["H", "2i", 0.229, 0.725, 0.98], ["H", "2i", 0.24, 0.55, 0.98], ["H", "2i", 0.259, 0.273, 0.616], ["H", "2i", 0.276, 0.873, 0.488], ["H", "2i", 0.283, 0.048, 0.908], ["H", "2i", 0.303, 0.657, 0.184], ["H", "2i", 0.352, 0.775, 0.578], ["H", "2i", 0.36, 0.093, 0.81], ["H", "2i", 0.383, 0.856, 0.344], ["H", "2i", 0.405, 0.694, 0.959], ["H", "2i", 0.409, 0.464, 0.638], ["H", "2i", 0.439, 0.964, 0.892], ["H", "2i", 0.481, 0.822, 0.504], ["S", "2i", 0.3526, 0.2739, 0.2439]]}}, "measured": ["The calculation began from the structure of COD 2003470 (Tahirov et al., Acta Crystallographica C, 1995, doi:10.1107/S0108270194012898)."], "notes_on_the_results": {"notes": ["DFT reaches this structure both by itself and after a learned potential has taken the relaxation's first steps. No distortion of lower symmetry was looked for, except any that an order of spins or orbitals brings, so the crystal may be unstable against one.", "The lowest orders that were compared lie within 1 meV per magnetic atom of each other, so in this method the crystal would order only below about 10 K, if at all, unless other pairs of spins couple more strongly.", "Its volume ends 8% smaller than in the measured structure from which it began. The calculation leaves out thermal and zero-point expansion.", "The strongest bonds, judged by their lengths, form separate CuC₁₂O₂N₅H₁₉S groups, and the shortest contact between those is H–H at 2.33 Å. Between atoms other than H it is O–O at 2.68 Å.", "The magnetic order is undecided, since the lowest states are too close to rank with confidence.", "The gap depends on the order: in r²SCAN+rVV10 and on the same k-points, another state, with a net moment of 1.0 μB per formula unit, has a gap that is 0.06 eV narrower.", "The band gap is indirect, from the zone-boundary point k = (0, 0.5, 0) to the zone-boundary point k = (0, 0, 0.5). The least direct gap lies at the zone-boundary point k = (0, 0.5, 0). Here k is in the reciprocal axes of the conventional cell."]}, "run_times": {"relaxation_and_ground_state": ["The learned potential PET-MAD, first guess at the structure, which DFT may not use (80 atoms): 96 s on 4 vCPUs (AMD EPYC).", "r²SCAN+rVV10 single point, 25 runs: from 11 s (80 atoms, 12 k-points, spin-polarised, light settings) to 53 s (160 atoms, 9 k-points, spin-polarised, light settings) on 16 vCPUs, summing to 12 min.", "r²SCAN+rVV10 relaxation, 6 runs (80 atoms, spin-polarised): from 29 s (12 k-points, 2 steps) to 2.7 min (60 k-points, 2 steps) on 16 vCPUs (Intel Xeon), summing to 9.2 min.", "r²SCAN+rVV10 single point with band energies, 2 runs (80 atoms, 60 k-points, spin-polarised): 5.6 min (bands at 36 k-points) and 5.6 min (bands at 61 k-points) on 16 vCPUs (Intel Xeon).", "Together these used 8.8 vCPU-hours."]}}